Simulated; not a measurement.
{"series": "Al0.67Sc0.33N with 1 X on cation sites and 1 Hf on cation sites, in a cell of 48 formula units, stress-free", "what_changes": "the element X", "about": "These values are gathered from the members' own records, and the series may have further members that aren't given here. A pair of members is compared in the methods that have both. The methods disagree on it if two put it in opposite orders, each by more than any stated margin, and it's otherwise too close to tell if one is within that margin. Signs are counted likewise. A percentage is null where the mean size is within the margin. Agreement between methods doesn't show that they're right.", "quantities": [{"quantity": "the rock salt phase's energy over the wurtzite phase's, in meV per formula unit", "methods_and_checks": ["DFT, from structures that the learned potential PET-MAD proposed. Each semilocal functional has its own relaxations, and any other method is a single point on those of r²SCAN+rVV10. Rock salt's cations are always quasi-random. The nearest checks against measurements follow, for r²SCAN+rVV10. The dopant's share past which rock salt is lower than wurtzite, against where it first appears in films: 33% off on 4 values (mark 25%). This missed our marks. It's 49% against 35 to 40% in AlScN, 37% against 58% in ZnMgO, and 19% against 30% in AlCrN."], "members": [{"member": "Mg", "r²SCAN+rVV10": 90.3, "r²SCAN": 136.0, "PBEsol": 18.2, "LDA": -4.8, "HSE06": 99.3}, {"member": "Ca", "r²SCAN+rVV10": 107.3, "r²SCAN": 153.1, "PBEsol": 34.7, "LDA": 12.1, "HSE06": 117.5}, {"member": "Zn", "r²SCAN+rVV10": 105.7, "r²SCAN": 151.7, "PBEsol": 33.5, "LDA": 11.4, "HSE06": 114.8}], "agreement": {"margin": 2.0, "all methods": {"on_each_member's_sign": {"agree": 2, "disagree": 1}, "on_each_pair's_order": {"agree": 2, "disagree": 0, "too_close_to_tell": 1}}, "r²SCAN against r²SCAN+rVV10": {"on_each_member's_sign": {"agree": 3, "disagree": 0}, "on_each_pair's_order": {"agree": 2, "disagree": 0, "too_close_to_tell": 1}, "mean_difference": 45.8, "mean_absolute_difference_as_percent_of_the_mean_size": 45.3, "mean_absolute_difference_in_changes_between_members_as_percent_of_their_mean_size": 1.8}, "PBEsol against r²SCAN+rVV10": {"on_each_member's_sign": {"agree": 3, "disagree": 0}, "on_each_pair's_order": {"agree": 2, "disagree": 0, "too_close_to_tell": 1}, "mean_difference": -72.3, "mean_absolute_difference_as_percent_of_the_mean_size": 71.5, "mean_absolute_difference_in_changes_between_members_as_percent_of_their_mean_size": 2.9}, "LDA against r²SCAN+rVV10": {"on_each_member's_sign": {"agree": 2, "disagree": 1}, "on_each_pair's_order": {"agree": 2, "disagree": 0, "too_close_to_tell": 1}, "mean_difference": -94.9, "mean_absolute_difference_as_percent_of_the_mean_size": 93.8, "mean_absolute_difference_in_changes_between_members_as_percent_of_their_mean_size": 5.3}, "HSE06 against r²SCAN+rVV10": {"on_each_member's_sign": {"agree": 3, "disagree": 0}, "on_each_pair's_order": {"agree": 2, "disagree": 0, "too_close_to_tell": 1}, "mean_difference": 9.43, "mean_absolute_difference_as_percent_of_the_mean_size": 9.3, "mean_absolute_difference_in_changes_between_members_as_percent_of_their_mean_size": 7.1}}}, {"quantity": "the wurtzite phase's gap, in eV", "methods_and_checks": ["DFT, from structures that the learned potential PET-MAD proposed. Each semilocal functional has its own relaxations, and any other method is a single point on those of r²SCAN+rVV10. The gap counts a defect's level. The nearest checks against measurements follow. The HSE06 gap, against AlScN, AlBN, AlYN and ZnMgO films: 12% off on 13 values (mark 10%); the changes are 39% off; 7 of 8 go the right way. This missed our marks."], "members": [{"member": "Mg", "r²SCAN+rVV10": 3.74, "r²SCAN": 3.78, "PBEsol": 3.25, "LDA": 3.19, "HSE06": 4.61}, {"member": "Ca", "r²SCAN+rVV10": 3.75, "r²SCAN": 3.78, "PBEsol": 3.3, "LDA": 3.24, "HSE06": 4.64}, {"member": "Zn", "r²SCAN+rVV10": 3.49, "r²SCAN": 3.53, "PBEsol": 3.04, "LDA": 2.98, "HSE06": 4.37}], "agreement": {"margin": 0.03, "all methods": {"on_each_member's_sign": {"agree": 3, "disagree": 0}, "on_each_pair's_order": {"agree": 2, "disagree": 0, "too_close_to_tell": 1}}, "r²SCAN against r²SCAN+rVV10": {"on_each_member's_sign": {"agree": 3, "disagree": 0}, "on_each_pair's_order": {"agree": 2, "disagree": 0, "too_close_to_tell": 1}, "mean_difference": 0.0367, "mean_absolute_difference_as_percent_of_the_mean_size": 1.0, "mean_absolute_difference_in_changes_between_members_as_percent_of_their_mean_size": 3.8}, "PBEsol against r²SCAN+rVV10": {"on_each_member's_sign": {"agree": 3, "disagree": 0}, "on_each_pair's_order": {"agree": 2, "disagree": 0, "too_close_to_tell": 1}, "mean_difference": -0.463, "mean_absolute_difference_as_percent_of_the_mean_size": 12.7, "mean_absolute_difference_in_changes_between_members_as_percent_of_their_mean_size": 15.4}, "LDA against r²SCAN+rVV10": {"on_each_member's_sign": {"agree": 3, "disagree": 0}, "on_each_pair's_order": {"agree": 2, "disagree": 0, "too_close_to_tell": 1}, "mean_difference": -0.523, "mean_absolute_difference_as_percent_of_the_mean_size": 14.3, "mean_absolute_difference_in_changes_between_members_as_percent_of_their_mean_size": 15.4}, "HSE06 against r²SCAN+rVV10": {"on_each_member's_sign": {"agree": 3, "disagree": 0}, "on_each_pair's_order": {"agree": 2, "disagree": 0, "too_close_to_tell": 1}, "mean_difference": 0.88, "mean_absolute_difference_as_percent_of_the_mean_size": 24.0, "mean_absolute_difference_in_changes_between_members_as_percent_of_their_mean_size": 7.7}}}, {"quantity": "the barrier to uniform reversal by the layered hexagonal structure, in meV per formula unit", "methods_and_checks": ["DFT, from structures that the learned potential PET-MAD proposed. Each semilocal functional has its own relaxations, and any other method is a single point on those of r²SCAN+rVV10. A barrier is its top over the starting state, so it leaves out the larger climb from any lower structure on the way. Barriers have no measured values. The nearest checks against measurements follow, for r²SCAN+rVV10. The steepest slope of a uniform reversal's energy against its polarisation, in stress-free cells, against alloy films' coercive fields: 4.0 times as large on 9 values (mark 50%). This missed our marks. In clamped AlScN it's 6 times. Films switch by nuclei and moving walls. That slope's relative changes, against those of coercive fields: the changes are 39% off; 12 of 14 go the right way. This met our marks."], "members": [{"member": "Mg", "r²SCAN+rVV10": 68.7, "r²SCAN": 78.0, "PBEsol": 41.6, "LDA": 34.5, "HSE06": 67.4}, {"member": "Ca", "r²SCAN": 85.5, "PBEsol": 49.1, "LDA": 42.4, "HSE06": 75.4}, {"member": "Zn", "r²SCAN+rVV10": 72.7, "r²SCAN": 82.1, "PBEsol": 44.8, "LDA": 37.7, "HSE06": 71.3}]}, {"quantity": "the barrier on the lowest free path found, in meV per formula unit", "methods_and_checks": ["DFT, from structures that the learned potential PET-MAD proposed. Each semilocal functional has its own relaxations, and any other method is a single point on those of r²SCAN+rVV10. A barrier is its top over the starting state, so it leaves out the larger climb from any lower structure on the way. On a free path the rows of atoms needn't reverse in step, so its barrier depends on the cell's size. The main method is r²SCAN+rVV10. The other methods have only the saddle that is highest in the main one. Barriers have no measured values. The nearest checks against measurements follow, for r²SCAN+rVV10. The steepest slope of a uniform reversal's energy against its polarisation, in stress-free cells, against alloy films' coercive fields: 4.0 times as large on 9 values (mark 50%). This missed our marks. In clamped AlScN it's 6 times. Films switch by nuclei and moving walls. That slope's relative changes, against those of coercive fields: the changes are 39% off; 12 of 14 go the right way. This met our marks."], "members": [{"member": "Mg", "note": "Its own record lists a doubt. In PBEsol and LDA no saddle was found near the free path's top, so it has no value there.", "r²SCAN+rVV10": 61.9, "r²SCAN": 72.4, "HSE06": 60.6}, {"member": "Ca", "note": "Its rows are in step at its top. Its own record lists a doubt. In LDA no saddle was found near the free path's top, so it has no value there.", "r²SCAN+rVV10": 69.0, "r²SCAN": 79.1, "PBEsol": 40.3, "HSE06": 68.0}, {"member": "Zn", "note": "Its rows are in step at its top. Its own record lists a doubt. In LDA no saddle was found near the free path's top, so it has no value there.", "r²SCAN+rVV10": 67.2, "r²SCAN": 77.5, "PBEsol": 37.1, "HSE06": 65.7}], "agreement": {"margin": 2.0, "all methods": {"on_each_member's_sign": {"agree": 3, "disagree": 0}, "on_each_pair's_order": {"agree": 2, "disagree": 0, "too_close_to_tell": 1}}, "r²SCAN against r²SCAN+rVV10": {"on_each_member's_sign": {"agree": 3, "disagree": 0}, "on_each_pair's_order": {"agree": 2, "disagree": 0, "too_close_to_tell": 1}, "mean_difference": 10.3, "mean_absolute_difference_as_percent_of_the_mean_size": 15.6, "mean_absolute_difference_in_changes_between_members_as_percent_of_their_mean_size": 5.6}, "HSE06 against r²SCAN+rVV10": {"on_each_member's_sign": {"agree": 3, "disagree": 0}, "on_each_pair's_order": {"agree": 2, "disagree": 0, "too_close_to_tell": 1}, "mean_difference": -1.27, "mean_absolute_difference_as_percent_of_the_mean_size": 1.9, "mean_absolute_difference_in_changes_between_members_as_percent_of_their_mean_size": 7.0}, "PBEsol against r²SCAN+rVV10": {"on_each_member's_sign": {"agree": 2, "disagree": 0}, "on_each_pair's_order": {"agree": 0, "disagree": 0, "too_close_to_tell": 1}, "mean_difference": -29.4, "mean_absolute_difference_as_percent_of_the_mean_size": 43.2, "mean_absolute_difference_in_changes_between_members_as_percent_of_their_mean_size": null}}}, {"quantity": "the polarisation that reverses by the layered hexagonal structure, in μC/cm²", "methods_and_checks": ["DFT, from structures that the learned potential PET-MAD proposed. Each semilocal functional has its own relaxations, and any other method is a single point on those of r²SCAN+rVV10. The nearest checks against measurements follow, for r²SCAN+rVV10. The polarisation, against the remanent one of AlScN, AlBN, AlYN, AlGdN, GaScN and ZnMgO films: 7% off on 15 values (mark 10%); the changes are 37% off; 6 of 6 go the right way. This met our marks."], "members": [{"member": "Mg", "r²SCAN+rVV10": 107.0, "r²SCAN": 108.1, "PBEsol": 104.5, "LDA": 104.0}, {"member": "Ca", "r²SCAN+rVV10": 106.6, "r²SCAN": 107.6, "PBEsol": 104.3, "LDA": 104.0}, {"member": "Zn", "r²SCAN+rVV10": 107.6, "r²SCAN": 108.7, "PBEsol": 105.3, "LDA": 104.8}], "agreement": {"margin": 0.3, "all methods": {"on_each_member's_sign": {"agree": 3, "disagree": 0}, "on_each_pair's_order": {"agree": 2, "disagree": 0, "too_close_to_tell": 1}}, "r²SCAN against r²SCAN+rVV10": {"on_each_member's_sign": {"agree": 3, "disagree": 0}, "on_each_pair's_order": {"agree": 3, "disagree": 0}, "mean_difference": 1.07, "mean_absolute_difference_as_percent_of_the_mean_size": 1.0, "mean_absolute_difference_in_changes_between_members_as_percent_of_their_mean_size": 10.0}, "PBEsol against r²SCAN+rVV10": {"on_each_member's_sign": {"agree": 3, "disagree": 0}, "on_each_pair's_order": {"agree": 2, "disagree": 0, "too_close_to_tell": 1}, "mean_difference": -2.37, "mean_absolute_difference_as_percent_of_the_mean_size": 2.2, "mean_absolute_difference_in_changes_between_members_as_percent_of_their_mean_size": 20.0}, "LDA against r²SCAN+rVV10": {"on_each_member's_sign": {"agree": 3, "disagree": 0}, "on_each_pair's_order": {"agree": 2, "disagree": 0, "too_close_to_tell": 1}, "mean_difference": -2.8, "mean_absolute_difference_as_percent_of_the_mean_size": 2.6, "mean_absolute_difference_in_changes_between_members_as_percent_of_their_mean_size": 40.0}}}]}